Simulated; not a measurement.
{"formula": "GdSi", "space_group": "Pnma", "property": "relaxed structure and ground state", "method": {"name": "revPBE+D3", "program": "dft", "in_general": "The crystal is relaxed with density functional theory in a plane-wave PAW code, using revPBE+D3, with spin. That is revPBE, a GGA functional, with the D3(BJ) correction for dispersion forces. DFT starts from a learned potential's guess (PET-MAD or PET-OMat) where that lies near the starting structure, and from the starting structure too where the guess goes far. A few collinear magnetic orders are tried wherever a moment survives, and the relaxation keeps the starting symmetry unless such an order lowers it. All this is at 0 K, for perfectly ordered crystals, without zero-point energy, spin–orbit coupling or a Hubbard U."}, "structure": {"cell": {"a": 7.879, "b": 3.791, "c": 5.655}, "sites": [["Gd", "4c", 0.1787, 0.25, 0.1129], ["Si", "4c", 0.0372, 0.25, 0.627]], "relaxed_in": "revPBE+D3", "starting_structure": "a measured one from the Crystallography Open Database", "before_relaxation": {"space_group": "Pnma", "cell": {"a": 7.973, "b": 3.858, "c": 5.753}, "sites": [["Gd", "4c", 0.1791, 0.25, 0.1143], ["Si", "4c", 0.0371, 0.25, 0.6269]]}}, "values": {"volume_Å3_per_atom": 21.12, "density_g_per_cm3": 7.29, "formation_energy_eV_per_atom": -0.925, "band_gap_eV": 0.0, "magnetic_order": "antiferromagnetic", "net_spin_moment_μB_per_formula_unit": 0.0, "largest_atomic_spin_moment_μB": 7.04}, "measured": ["Measured at an unlisted temperature: a = 7.973 Å, b = 3.858 Å and c = 5.753 Å (Nagaki and Simon, Acta Crystallographica C, 1990; COD 9007791). The relaxed volume is 4.5% smaller. In the measured cell, the relaxed fractional coordinates put every atom within 0.01 Å of its measured place."], "notes_on_the_results": {"notes": ["Relaxed GdSi: space group Pnma, 8 atoms in the primitive cell, 21.12 Å³ per atom, 7.29 g/cm³", "Neighbours: Gd has 7 Si at 2.93 to 3.13 Å and 8 Gd (4 at 3.59, 2 at 3.63 and 2 at 3.79 Å). Si has 2 Si at 2.45 Å (101° apart) and 7 Gd at 2.93 to 3.13 Å.", "Formation energy: −0.925 eV per atom, from hcp Gd (space group P6_3/mmc, antiferromagnetic in revPBE+D3, unlike the real metal) and Si (space group Fd-3m).", "Magnetism: antiferromagnetic, with no net moment. Spins are opposed in half of the Gd–Gd pairs at 3.59 Å and in half at 3.63 Å. The moments within atomic spheres, whose radii are about 0.4 of each atom's shortest bond and so grow with it, are Gd ±7.04 μB.", "This is the lowest state found from 14 collinear starts. On the structure relaxed from parallel spins, rougher runs with fewer k-points give the states these energies in meV per Gd, by the share of Gd–Gd pairs that are opposed: this order (half at 3.58 Å, half at 3.62 Å, all at 4.22 Å, none at 5.65 Å and 1/3 at 5.68 Å), −4.4; half at 3.58 Å, half at 3.62 Å, none at 4.22 Å, none at 5.65 Å and 2/3 at 5.68 Å, −1.8; half at 3.58 Å, half at 3.62 Å, half at 4.22 Å, none at 5.65 Å and half at 5.68 Å, −0.8; parallel, 0; all at 3.58 Å, none at 3.62 Å, all at 4.22 Å, none at 5.65 Å and all at 5.68 Å, +11.7. With each relaxed and with the full k-points, this state lies 5.3 meV per Gd below parallel spins. The list leaves out further states, from +1.2 up.", "Band gap (revPBE+D3): none, so it is a metal. The density of states at the Fermi level, averaged over about 0.1 eV, is 0.43 per eV per atom."]}, "run_times": {"this_calculation": ["revPBE+D3 single point, 13 runs (8 atoms, spin-polarised): from 6 s (48 k-points) to 35 s (560 k-points) on 4 vCPUs, summing to 3.0 min.", "revPBE+D3 single point, 11 runs (spin-polarised): from 6 s (16 atoms, 112 k-points, light settings) to 17 s (16 atoms, 280 k-points) on 16 vCPUs, summing to 1.9 min.", "revPBE+D3 relaxation, 2 runs (spin-polarised): 9 s (8 atoms, 210 k-points, 6 steps) and 31 s (16 atoms, 120 k-points, 5 steps) on 16 vCPUs.", "revPBE+D3 single point with band energies (16 atoms, 280 k-points, bands at 172 k-points, spin-polarised): 67 s on 16 vCPUs (Intel Xeon).", "s-dftd3, D3 dispersion energies at several volumes (8 atoms): 1 s on 4 vCPUs (Intel Xeon).", "Together these used 71 vCPU-minutes."]}}